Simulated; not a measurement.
{"formula": "C19H20O", "space_group": "Cmc2_1", "property": "point defect", "of": {"defect": "C vacancy", "site": ["C", "4a", 0, 0.1878, 0.8101]}, "method": {"name": "r²SCAN+rVV10 supercell at one k-point, searched from several starting structures in PBEsol, corrected for its size, and set against HSE06's band edges", "program": "VASP 6.6.1, with our DFT code for the band edges and the permittivity, and pydefect 0.10.1 for the correction"}, "notes": ["Only the nearest neighbours are listed, so longer bonds may be left out.", "The remaining notes are on the crystal's structure and ground state.", "In a crystal of molecules, the gap in r²SCAN+rVV10 was typically 35 to 45% narrower than by G₀W₀ in our tests."], "caution": "Some of these results are doubtful; see the notes after them.", "values": {"stable_charges": null, "transition_levels": null, "formation_energy_with_fermi_level_at_valence_band_top_eV": null, "formation_energy_with_fermi_level_in_mid_gap_eV": null}, "structure": {"cell": {"a": 13.526, "b": 14.812, "c": 7.113}, "sites": [["C", "4a", 0, 0.1376, 0], ["C", "4a", 0, 0.1933, 0.1802], ["C", "4a", 0, 0.1878, 0.8101], ["C", "4a", 0, 0.2919, 0.7933], ["C", "4a", 0, 0.3194, 0.5855], ["C", "8b", 0.0538, 0.394, 0.0352], ["C", "8b", 0.087, 0.3336, 0.8963], ["C", "8b", 0.092, 0.0769, 1.0014], ["C", "8b", 0.1211, 0.4402, 0.1473], ["C", "8b", 0.1871, 0.3198, 0.8663], ["C", "8b", 0.2215, 0.4259, 0.1174], ["C", "8b", 0.2546, 0.3668, 0.9782], ["H", "4a", 0, 0.147, 0.2999], ["H", "4a", 0, 0.3929, 0.5741], ["H", "8b", 0.0654, 0.2358, 0.1929], ["H", "8b", 0.0653, 0.2931, 0.5145], ["H", "8b", 0.0926, 0.0324, 0.8796], ["H", "8b", 0.0897, 0.0349, 0.127], ["H", "8b", 0.0968, 0.4861, 0.2567], ["H", "8b", 0.1603, 0.1164, 1.0032], ["H", "8b", 0.1666, 0.1427, 0.4582], ["H", "8b", 0.2129, 0.2733, 0.7588], ["H", "8b", 0.2255, 0.0387, 0.704], ["O", "4a", 0, 0.1428, 0.6672]], "relaxed_in": "r²SCAN+rVV10", "starting_structure": "a measured one from the Crystallography Open Database"}, "ground_state": {"method": "r²SCAN+rVV10", "program": "our DFT code", "energy_above_hull_meV_per_atom": 128, "magnetic_order": "none"}, "notes_on_the_results": {"notes": ["Charges from +2 to −2 were calculated, in a supercell of 160 atoms whose images lie 12.3 Å apart. There, at one mean-value k-point, away from Γ, VASP relaxed ten defect structures with PBEsol, and then, with r²SCAN+rVV10, the best at each charge that the defect held. A relaxation stops, often at its first step in the second functional, once it is predicted to gain under 4 meV more in the first or 8 meV in the second, and that gain is counted. One that runs out of steps may have up to 50 meV left. The size correction (after Kumagai and Oba) uses a static permittivity of 2.7 to 3.9 by axis. Of two sites it is on the one that is lowest at a charge of 0, by 0.71 eV in PBEsol. Its other charges were started only there, and on another site its levels may differ. Of the twelve sites that C has, only three were calculated.", "The band edges are HSE06's, by our DFT code, 4.4 eV apart. Aligned by the mean electrostatic potential, HSE06's valence-band top lies 0.31 eV below r²SCAN+rVV10's, and its conduction-band bottom 0.36 eV above r²SCAN+rVV10's, whose gap is 3.71 eV with the supercell's settings. Unless it is said below, a deep level stays put while those edges move, so its depth changes by that edge's shift.", "The defect's levels aren't settled, since at a charge of −1 the whole cell rearranged. Started from the same rearrangement, the perfect supercell gains nothing that matters in PBEsol, so the rearrangement is the defect's own, and reaches too far for this cell.", "The study goes on without counting those runs of the defect, so none of the numbers below is settled. That leaves no calculated state at a charge of −1, though one there may be stable. It may lie far lower, so any formation energy below may be far too high, and any charge beyond those that were calculated is a guess. The states that are counted give no level in the gap.", "At a charge of 0, one O atom nearby moves 1.3 Å, into the empty site, and then has 2 C at 1.43 to 1.47 Å.", "Formation energy, not settled: 0.07 eV with the Fermi level in mid-gap (0.07 eV at the valence-band top and 0.07 eV at the conduction-band bottom), with a chemical potential, counted from the element at 0 K, of 0.00 eV for C, in equilibrium with elemental C and solid CH₄ from the Materials Project. By these energies the crystal can't form from H₂ and O₂ at 1000 K and 1 bar (−0.71 eV for H and −1.10 eV for O), so, of the growths that its competing phases allow, the one that needs the least of those gases is taken, whether or not it is the best. These energies put the crystal 128 meV per atom above its competing phases of other formulas, so it is taken as level with them, which narrows the chemical potentials' range or fixes them.", "At a charge of −1 at least one starting structure didn't settle, or rearranged the whole cell, and is left out. It didn't settle on every site, so a lower one may have been missed.", "These further numbers aren't settled. A state at a charge of −1 isn't counted, since the whole cell rearranged. If it is counted, then by r²SCAN+rVV10's own states, at +2, +1, 0, −1 and −2, (0/−1) lies 0.27 eV below the conduction-band bottom.", "The remaining notes are on the crystal's structure and ground state.", "Its volume ends 7% smaller than in the measured structure from which it began. The calculation leaves out thermal and zero-point expansion."], "on_the_method": {"known_error": "This sort of defect wasn't checked systematically, but donors' levels deeper than 0.1 eV were 0.4 eV from measured ones on average, and anion vacancies' 0.6 eV; formation energies were 0.5 eV off for Schottky and Frenkel pairs, nearly all in halides, and a like calculation of neutral oxygen vacancies was 0.8 eV off."}}, "run_times": {"this_property": ["Our DFT code, r²SCAN single point, 2 runs (80 atoms): 11 s (16 k-points) and 26 s (54 k-points) on 16 vCPUs (AMD EPYC).", "Our DFT code, r²SCAN single point with band energies, 3 runs (80 atoms): from 16 s (16 k-points, bands at 28 k-points) to 32 s (16 k-points, bands at 41 k-points) on 16 vCPUs, summing to 75 s.", "Our DFT code, HSE06 single point with band energies (80 atoms, 8 k-points, bands at 3 k-points): 2.8 min on 32 vCPUs (AMD EPYC).", "Our DFT code, r²SCAN DFPT Γ-point phonons, permittivity and Born charges with their ground state (80 atoms, 16 k-points, further k-points of its own for the field's response): 3.1 min on 16 vCPUs (AMD EPYC).", "pydefect, finite-size charge corrections, 12 runs: 2 s each on 4 vCPUs, summing to 24 s.", "Its runs, timed or not, include those on the perfect crystal, and any on an element, but not those behind its hull of competing phases."]}}